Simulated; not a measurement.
{"material": "amorphous SiO₂/largely crystalline HfO₂ with an oxide layer of 75% Sc and 25% Sm", "family": "dipole layers between amorphous silica and largely crystalline hafnia", "design": {"dopant": "Sm", "codopant": "Sc", "share": 75}, "added_cations_1e14_per_cm2": {"Sc": 5.44, "Sm": 1.81}, "method": "Learned potentials made this structure. NEP89 quenched the two films, and PET-MAD relaxed them, and then, with every mass set to 25 u, melted the middle of the stack at 5000 K, held it at 3200 K for 4.5 ps, cooled it to 1400 K in 9 ps and then to 100 K, and relaxed it. r²SCAN in our DFT code at 500 eV (PAW, Γ point, dipole correction) then relaxed it for up to 12 steps, towards 0.12 eV/Å. Atoms tagged 0 stayed where the potentials put them, and those tagged 2 moved as one body. The undoped stacks' and crystalline oxides' values were calculated beforehand in our DFT code, with the same PAW files. A threshold shift is the vacuum step of a blank, which is the same stack with a layer of HfO₂, less this stack's. The learned potential is poor for open 4f shells, so it melted Y in place of Sm, and only the DFT relaxation tells the two apart. There Sm is trivalent, with its 4f electrons held in the core, so their levels are left out of the gap.", "check_against_measurements": "This method missed its check: for six elements, differences between mean shifts were 0.32 V off, where 0.25 was allowed and predicting no change gives 0.44. That supports a large change's direction, and not its size. The other quantities are unchecked. Measured with Sc alone, in other stacks: −0.05 V for a whole film of its oxide, with fixed charge taken out (Adachi et al., ECS Transactions 11(4), 157, 2007). No measured shift was compared for Sm.", "limits": "There is no silicon channel, gate metal or fixed charge, and the layer was put at the interface by hand. The potentials have no explicit long-range electrostatics. PET-MAD's energies favour large dipoles more than r²SCAN's do, so it probably exaggerates differences between layers. The slab's free faces can set its gap. The melt's height is fixed by an assumed volume for each oxide, which the added thickness mostly repeats.", "note": "This is one small glass. Its step scatters from glass to glass by 0.6 to 1.2 V, depending on the layer, so only the mean of many is a prediction. A state's shares are as our DFT code divides it among the atoms, and another division would give other shares.", "caution": "Some of these results are doubtful; see the notes after them.", "zero_of_the_shifts": "The blank only adds HfO₂ to HfO₂, which should shift nothing, yet its vacuum step lies 0.26 ± 0.05 V from that of the stack with no layer, for an unknown cause. So the zero of these shifts is unsure by about that much, and those from the blank were mostly more negative than the measured ones. This layer's mean shift is negative from the blank and positive from the stack with no layer, so the calculation doesn't show which way it moves a threshold.", "threshold_shift_of_all_cells_V": {"mean": -0.193, "standard_error": 0.064, "cells": 128, "mean_from_the_stack_with_no_layer": 0.072}, "r2SCAN": {"vacuum_step_hafnia_less_silica_eV": -2.198, "slab_gap_eV": 3.757, "highest_filled_state_shares": {"Si": 0.01, "O": 0.94, "Hf": 0.01, "Sc": 0.03, "Sm": 0.01}, "lowest_empty_state_shares": {"Si": 0.0, "O": 0.41, "Hf": 0.59, "Sc": 0.0, "Sm": 0.0}, "threshold_shift_V": 0.78, "largest_force_left_eV_per_angstrom": 0.111, "dopants": {"Sc": {"effective_coordination_number": 4.62, "oxygen_bond_angstrom": 2.064, "share_of_its_oxygens_on_Si": 0.28, "share_of_its_oxygens_on_Hf": 0.64}, "Sm": {"effective_coordination_number": 6.49, "oxygen_bond_angstrom": 2.397, "share_of_its_oxygens_on_Si": 0.55, "share_of_its_oxygens_on_Hf": 0.55}}, "Si_O_Si_bridges": 41, "oxygens_on_one_Si": 14, "O_O_bonds": 0}, "structure_from_the_learned_potentials": {"cell_angstrom": [10.5, 10.5, 29.0], "elements": "Si O O Si Si Si Si O O Si Si O Si O O O O O O Si O O Si O O O O Si O Si O Si O O O O O O Si O O O Si O Si O Si Si O Si O Si Si O O Si O O O O O O O Si O Si O O O O O O O O O Hf Hf Hf O O O Hf O Hf O Hf O Hf Hf Hf O O O Hf O O Hf Hf O O Hf Hf O O O Hf O O Hf O O Hf O O O O O Hf Hf O O Hf O O Hf O O Hf Hf O O O O O O O O O O O Hf O O O O O Sc O Sc O Sc O Sm Sc O Sc O O O O Sm Sc O O", "tags": "00011000001101010111011001100101111101110100111110001101111001001010101012121222221222212211211211212121112211121121212211221222211121121121112211111111111111111111", "positions_angstrom": [[0.76, 0.581, 5.989], [4.452, 4.374, 8.155], [8.65, 3.185, 6.878], [7.149, 4.06, 12.124], [1.099, 4.749, 12.374], [4.683, 7.5, 6.688], [5.706, 1.906, 6.081], [0.191, 9.733, 6.695], [2.17, 0.05, 5.336], [8.631, 1.666, 6.289], [6.448, 6.755, 10.675], [4.914, 6.574, 10.212], [9.533, 9.768, 7.838], [9.848, 4.101, 15.163], [4.379, 6.017, 6.075], [1.731, 3.764, 13.452], [1.183, 1.844, 6.914], [4.288, 2.221, 12.702], [0.666, 3.954, 11.045], [0.909, 9.97, 12.655], [5.341, 3.475, 5.817], [5.62, 9.992, 9.381], [9.754, 3.493, 10.429], [3.704, 10.429, 7.591], [3.813, 7.754, 8.044], [5.827, 10.47, 12.084], [2.097, 5.99, 12.045], [9.352, 4.511, 7.482], [2.787, 3.875, 6.178], [10.036, 5.626, 14.535], [4.206, 8.718, 5.698], [0.856, 5.171, 18.853], [9.754, 1.926, 10.052], [10.104, 0.125, 11.947], [0.242, 6.527, 18.206], [7.917, 0.062, 10.505], [7.197, 1.58, 5.538], [6.704, 8.267, 11.171], [3.206, 4.355, 9.247], [6.812, 5.642, 11.798], [8.646, 0.603, 7.531], [3.684, 3.907, 10.709], [1.56, 3.396, 7.125], [2.054, 3.38, 8.671], [3.564, 7.125, 9.523], [10.248, 5.492, 12.948], [2.281, 7.598, 12.076], [4.607, 2.651, 11.158], [2.871, 8.089, 10.618], [7.62, 7.162, 7.837], [9.89, 1.242, 5.296], [4.726, 0.668, 8.621], [6.506, 9.835, 10.779], [6.148, 3.157, 11.198], [8.622, 8.436, 7.834], [9.49, 0.395, 10.482], [7.315, 6.631, 9.32], [4.281, 1.548, 9.951], [6.999, 3.707, 13.744], [9.582, 4.357, 9.078], [0.354, 4.46, 6.846], [10.156, 9.955, 9.322], [4.675, 0.869, 5.361], [4.265, 4.461, 6.53], [2.277, 0.061, 12.101], [3.661, 10.243, 5.966], [2.6, 5.849, 9.273], [8.454, 5.859, 7.253], [0.867, 8.363, 12.337], [5.608, 1.663, 7.698], [8.616, 3.728, 11.553], [6.298, 7.531, 6.95], [7.663, 5.307, 19.455], [6.488, 1.619, 23.702], [2.299, 5.403, 19.56], [5.05, 1.618, 22.176], [8.105, 3.331, 15.71], [10.306, 5.113, 22.172], [6.162, 10.367, 21.889], [8.933, 5.112, 23.64], [3.636, 6.873, 21.697], [10.3, 1.617, 22.173], [4.407, 3.383, 18.015], [5.048, 8.619, 22.182], [3.634, 10.371, 21.694], [7.635, 10.366, 23.274], [8.894, 3.358, 21.689], [8.832, 6.977, 19.467], [7.638, 6.866, 23.275], [7.639, 3.363, 23.272], [0.624, 1.664, 16.19], [8.689, 6.378, 14.905], [3.677, 8.623, 23.654], [3.764, 6.94, 19.636], [6.904, 0.146, 18.75], [8.888, 6.868, 21.69], [3.162, 10.401, 19.525], [8.72, 10.249, 19.572], [1.236, 8.618, 23.701], [5.104, 6.866, 18.158], [2.385, 6.868, 23.279], [8.536, 3.468, 19.555], [6.171, 3.366, 21.881], [9.722, 1.645, 19.993], [4.548, 10.358, 14.749], [3.296, 3.382, 19.61], [0.922, 3.365, 21.881], [6.494, 5.114, 23.702], [0.426, 1.722, 18.148], [2.545, 8.261, 16.46], [9.158, 3.097, 17.708], [2.387, 3.366, 23.276], [4.549, 1.584, 20.002], [10.098, 8.688, 19.842], [0.914, 6.868, 21.888], [4.8, 8.734, 20.015], [0.912, 10.369, 21.888], [1.083, 8.454, 17.718], [2.383, 10.369, 23.278], [8.929, 8.618, 23.645], [10.184, 4.945, 19.994], [6.22, 8.636, 18.332], [3.678, 1.618, 23.651], [3.644, 3.364, 21.693], [5.623, 1.611, 18.084], [6.163, 6.869, 21.891], [1.242, 5.115, 23.701], [10.299, 8.618, 22.174], [5.054, 5.115, 22.178], [3.575, 5.039, 15.369], [8.399, 1.45, 15.209], [7.846, 7.391, 17.787], [8.885, 10.368, 21.688], [4.741, 5.06, 20.081], [9.526, 0.259, 17.8], [6.489, 8.617, 23.704], [2.054, 1.745, 19.562], [2.36, 8.392, 19.399], [1.236, 1.621, 23.703], [8.335, 9.54, 14.629], [9.854, 0.088, 15.548], [7.562, 8.516, 19.928], [3.682, 5.117, 23.646], [8.928, 1.612, 23.647], [3.244, 7.9, 13.352], [4.299, 10.476, 17.855], [8.248, 7.972, 15.858], [3.264, 2.091, 15.726], [6.628, 0.071, 15.038], [10.085, 8.697, 16.424], [5.965, 4.897, 18.271], [6.492, 9.117, 16.412], [4.88, 3.388, 14.888], [2.797, 6.835, 15.007], [6.108, 1.808, 16.153], [3.087, 0.186, 16.037], [6.587, 4.411, 16.456], [0.858, 10.241, 14.279], [1.247, 3.803, 18.051], [6.755, 2.937, 19.062], [1.652, 3.65, 15.526], [4.046, 0.181, 12.841], [0.965, 6.048, 15.226], [1.664, 10.418, 17.959]]}, "structure_after_r2SCAN": {"cell_angstrom": [10.5, 10.5, 29.0], "elements": "Si O O Si Si Si Si O O Si Si O Si O O O O O O Si O O Si O O O O Si O Si O Si O O O O O O Si O O O Si O Si O Si Si O Si O Si Si O O Si O O O O O O O Si O Si O O O O O O O O O Hf Hf Hf O O O Hf O Hf O Hf O Hf Hf Hf O O O Hf O O Hf Hf O O Hf Hf O O O Hf O O Hf O O Hf O O O O O Hf Hf O O Hf O O Hf O O Hf Hf O O O O O O O O O O O Hf O O O O O Sc O Sc O Sc O Sm Sc O Sc O O O O Sm Sc O O", "tags": "00011000001101010111011001100101111101110100111110001101111001001010101012121222221222212211211211212121112211121121212211221222211121121121112211111111111111111111", "positions_angstrom": [[0.76, 0.581, 5.989], [4.452, 4.374, 8.155], [8.65, 3.185, 6.878], [7.027, 4.102, 11.908], [1.09, 4.894, 12.265], [4.683, 7.5, 6.688], [5.706, 1.906, 6.081], [0.191, 9.733, 6.695], [2.17, 0.05, 5.336], [8.631, 1.666, 6.289], [6.364, 6.87, 10.638], [4.786, 6.797, 10.322], [9.533, 9.768, 7.838], [9.334, 4.477, 14.917], [4.379, 6.017, 6.075], [1.858, 3.997, 13.351], [1.183, 1.844, 6.914], [4.172, 2.172, 12.504], [0.673, 3.958, 11.026], [0.67, 10.106, 12.604], [5.341, 3.475, 5.817], [5.517, 10.003, 9.487], [9.741, 3.513, 10.425], [3.704, 10.429, 7.591], [3.813, 7.754, 8.044], [5.768, 10.484, 12.196], [2.038, 6.2, 11.996], [9.352, 4.511, 7.482], [2.787, 3.875, 6.178], [9.675, 5.925, 14.2], [4.206, 8.718, 5.698], [0.101, 5.549, 18.497], [9.746, 1.956, 10.032], [9.808, 0.198, 11.98], [-0.512, 6.85, 17.757], [7.775, 0.213, 10.45], [7.197, 1.58, 5.538], [6.736, 8.336, 11.192], [3.181, 4.398, 9.208], [6.712, 5.677, 11.651], [8.646, 0.603, 7.531], [3.664, 3.995, 10.682], [1.56, 3.396, 7.125], [2.054, 3.38, 8.671], [3.461, 7.201, 9.5], [10.174, 5.575, 12.707], [2.111, 7.818, 11.916], [4.541, 2.674, 11.02], [2.63, 8.243, 10.426], [7.62, 7.162, 7.837], [9.89, 1.242, 5.296], [4.726, 0.668, 8.621], [6.458, 9.898, 10.85], [6.094, 3.14, 10.974], [8.622, 8.436, 7.834], [9.362, 0.459, 10.449], [7.201, 6.669, 9.29], [4.16, 1.567, 9.873], [6.665, 3.851, 13.475], [9.582, 4.357, 9.078], [0.354, 4.46, 6.846], [10.068, 9.966, 9.363], [4.675, 0.869, 5.361], [4.265, 4.461, 6.53], [1.942, 0.26, 11.92], [3.661, 10.243, 5.966], [2.558, 5.883, 9.253], [8.454, 5.859, 7.253], [0.675, 8.486, 12.307], [5.608, 1.663, 7.698], [8.544, 3.754, 11.494], [6.298, 7.531, 6.95], [6.872, 5.662, 18.975], [5.661, 2.0, 23.226], [1.538, 5.836, 19.174], [4.223, 1.999, 21.7], [7.556, 3.602, 15.388], [9.479, 5.494, 21.696], [5.336, 10.748, 21.413], [8.106, 5.493, 23.164], [2.81, 7.254, 21.221], [9.473, 1.998, 21.697], [3.656, 3.82, 17.564], [4.221, 9.0, 21.706], [2.808, 10.752, 21.218], [6.809, 10.747, 22.798], [8.068, 3.739, 21.213], [8.026, 7.34, 18.932], [6.811, 7.247, 22.798], [6.812, 3.744, 22.796], [0.032, 2.04, 15.846], [8.377, 6.821, 14.273], [2.85, 9.004, 23.178], [3.05, 7.326, 19.163], [6.143, 0.552, 18.218], [8.061, 7.249, 21.214], [2.461, 10.734, 19.066], [7.914, 10.624, 19.079], [0.409, 8.999, 23.225], [4.361, 7.278, 17.648], [1.559, 7.249, 22.803], [7.706, 3.825, 19.098], [5.344, 3.747, 21.405], [8.93, 1.995, 19.558], [3.976, 10.652, 14.438], [2.534, 3.759, 19.144], [0.095, 3.746, 21.405], [5.667, 5.495, 23.226], [-0.288, 2.048, 17.792], [1.958, 8.546, 16.198], [8.524, 3.436, 17.338], [1.56, 3.746, 22.799], [3.795, 1.96, 19.498], [9.296, 9.048, 19.372], [0.088, 7.248, 21.412], [4.047, 9.106, 19.566], [0.086, 10.75, 21.412], [0.405, 8.754, 17.357], [1.556, 10.75, 22.802], [8.102, 8.999, 23.168], [9.382, 5.318, 19.56], [5.459, 9.059, 17.72], [2.852, 1.999, 23.174], [2.817, 3.745, 21.217], [4.798, 1.983, 17.469], [5.336, 7.25, 21.414], [0.415, 5.496, 23.225], [9.473, 8.999, 21.698], [4.228, 5.496, 21.701], [3.179, 5.479, 15.287], [7.924, 1.743, 14.774], [7.097, 7.672, 17.229], [8.058, 10.749, 21.211], [3.98, 5.454, 19.608], [8.825, 0.605, 17.341], [5.662, 8.998, 23.228], [1.321, 2.06, 19.154], [1.6, 8.752, 19.049], [0.409, 2.002, 23.227], [7.905, 9.864, 14.169], [9.33, 0.394, 15.201], [6.766, 8.884, 19.337], [2.855, 5.498, 23.17], [8.102, 1.994, 23.171], [3.124, 8.289, 13.1], [3.662, 10.676, 17.409], [7.659, 8.272, 15.334], [2.843, 2.336, 15.654], [6.195, 0.446, 14.426], [9.428, 9.009, 16.064], [5.208, 5.301, 17.705], [5.955, 9.501, 15.846], [4.288, 3.677, 14.384], [2.413, 7.175, 14.789], [5.648, 2.181, 15.673], [2.41, 0.416, 15.598], [6.033, 4.77, 16.007], [0.637, 10.448, 14.221], [0.57, 4.134, 17.806], [5.985, 3.264, 18.497], [1.204, 4.014, 15.444], [3.759, 0.061, 12.543], [0.562, 6.359, 14.979], [0.965, 10.73, 17.522]]}, "notes_on_the_results": {"known_limit": "Where our DFT code holds a lanthanide's 4f shell in the core, it uses pslibrary's PAW files with an added f projector. That projector was set by agreement with VASP, so a repeat in VASP isn't wholly independent. "}, "run_times": ["melt and quench of 2 cells with the learned potential PET-MAD, 64 runs (164 atoms): 2,531 to 5,647 s each on 4 vCPUs (AMD EPYC, Intel Xeon).", "r²SCAN relaxation in our DFT code, 128 runs (164 atoms): 131 to 772 s each on 16 vCPUs (AMD EPYC, Intel Xeon).", "HSE06 single point in our DFT code, 4 runs (164 atoms): 539 to 1,003 s each on 16 vCPUs (AMD EPYC, Intel Xeon)."]}